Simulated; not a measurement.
{"formula": "Gd3Ni7B2", "space_group": "P6_3/mmc", "property": "electric field gradients and quadrupole couplings", "method": {"name": "r²SCAN", "program": "our DFT code", "known_error": "In our tests on 74 crystals, none a known magnet or with a U, 83 quadrupole couplings lay typically 10% from the measured ones, but small ones can be far off, and in four salts with nearly degenerate d orbitals Fe's Mössbauer splittings were mostly 1.6 to 3 times too large."}, "notes": ["The gradients are for atoms at rest. Vzz is the tensor's principal value of largest size. A coupling is the size of eQVzz/h, for the isotope's tabulated quadrupole moment Q (Stone, IAEA, INDC(NDS)-0833, 2021). A site's number counts its element's sites in the structure's order.", "Spin–orbit coupling is left out, which can move the gradients at and beside Gd. In our tests it moved some heavy elements' by next to nothing, and Bi's in Bi₂Se₃ by over half.", "The gradient at Gd1 and Gd2 is less sure than the known error says: in our tests on three metals, Gd's was 0.4 to 1.6 times the measured one.", "The remaining notes are on the crystal's structure and ground state.", "r²SCAN can choose the wrong magnetic order in a metal."], "caution": "Some of these results are doubtful; see the notes after them.", "structure": {"cell": {"a": 5.083, "c": 14.214}, "sites": [["Gd", "2c", "1/3", "2/3", 0.25], ["Gd", "4f", "1/3", "2/3", 0.0315], ["Ni", "2a", 0, 0, 0], ["Ni", "12k", 0.1652, 0.3304, 0.6503], ["B", "2b", 0, 0, 0.25], ["B", "2d", "1/3", "2/3", 0.75]], "relaxed_in": "r²SCAN", "starting_structure": "a calculated one from the Materials Project"}, "values": {"sites": {"Gd1": {"Vzz_1e21_V_per_m2": 29.8, "asymmetry": 0.0, "isotope": "155Gd", "quadrupole_coupling_size_MHz": 915, "highest_NQR_line_MHz": 457}, "Gd2": {"Vzz_1e21_V_per_m2": -3.79, "asymmetry": 0.0, "isotope": "155Gd", "quadrupole_coupling_size_MHz": 116, "highest_NQR_line_MHz": 58.2}, "Ni1": {"Vzz_1e21_V_per_m2": -2.8, "asymmetry": 0.0, "isotope": "61Ni", "quadrupole_coupling_size_MHz": 11.0, "highest_NQR_line_MHz": 5.48}, "Ni2": {"Vzz_1e21_V_per_m2": -0.95, "asymmetry": 0.87, "isotope": "61Ni", "quadrupole_coupling_size_MHz": 3.71, "highest_NQR_line_MHz": 2.08}, "B1": {"Vzz_1e21_V_per_m2": -0.24, "asymmetry": 0.0, "Vzz_axis": "along c", "isotope": "11B", "quadrupole_coupling_size_MHz": 0.235, "highest_NQR_line_MHz": 0.118}, "B2": {"Vzz_1e21_V_per_m2": -0.36, "asymmetry": 0.0, "Vzz_axis": "along c", "isotope": "11B", "quadrupole_coupling_size_MHz": 0.348, "highest_NQR_line_MHz": 0.174}}}, "ground_state": {"method": "r²SCAN", "program": "our DFT code", "energy_above_hull_meV_per_atom": 0, "magnetic_order": "ferrimagnetic", "kind_of_order_is_decided_in_this_method": false}, "notes_on_the_results": {"notes": ["By Löwdin's projections, B1's p orbital along the axis of Vzz holds 0.96 electrons, and the two across it 0.92 each on average; B2's p orbital along the axis of Vzz holds 1.01 electrons, and the two across it 0.92 each on average. These counts move charge from anions to cations, so they compare only between sites with like neighbours, and to about 0.03 electron. In our tests an imbalance of under 0.2 electron followed the gradient poorly.", "The gradient at Ni1 and Ni2 is less sure than the known error says. In our repeats of gradients over 0.3 × 10²¹ V/m² that passed our other checks, our DFT code's and VASP's sizes differed by over a quarter at 17 of 48 sites of Ni and 12 of 44 of Ir, against 4% of all others.", "At Gd1, Gd2, Ni1 and Ni2, a coarser mesh of k-points may change the gradient by up to a quarter, or by 0.04 × 10²¹ V/m² where it is small.", "The gradients are those of the magnetic state, whose order, uneven filling of the orbitals or slight distortion can give a site a gradient or an asymmetry that the structure's symmetry forbids. Where it makes a site's atoms differ, the largest is given. Vzz runs from −3.79 to −3.05 at Gd2, from −2.80 to −2.62 at Ni1 and from −0.95 to +0.94 at Ni2. An NQR line leaves out the hyperfine field of that order, which would split it.", "Where the asymmetry is near 1, Vzz's sign and axis say little.", "The remaining notes are on the crystal's structure and ground state.", "The magnetic order is undecided, since the lowest states are too close to rank with confidence."]}, "run_times": {"this_property": ["Our DFT code, r²SCAN single point with electric field gradients, 2 runs (24 atoms, spin-polarised): 1.9 min (400 k-points) and 2.8 min (845 k-points) on 16 vCPUs (AMD EPYC).", "Our DFT code, r²SCAN single point (24 atoms, 400 k-points, spin-polarised): 2.0 min on 16 vCPUs (AMD EPYC).", "Together these used 1.8 vCPU-hours."]}}